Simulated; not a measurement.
{"formula": "Ca2MgN", "space_group": "R-3m", "property": "Bader charges", "method": {"name": "r²SCAN, with Bader's analysis of the density", "program": "our DFT code", "known_error": "In our tests on over 100 crystals, our DFT code's and VASP's mean charges of an element differed by 0.01 e in the median, and by about 0.3 e at most, in perchlorates, where our DFT code's match a calculation with all the electrons."}, "notes": ["A Bader charge is not an oxidation state: in a salt it's usually smaller, and in an alloy it also counts how the atoms share the space.", "Our own script averages the atoms' charges, and gives any maximum of the density on a bond between two like atoms of a non-metal or metalloid to those atoms.", "Electrons between the atoms, as in an electride, count as an atom's unless the density has a maximum there."], "values": {"mean_charges_e": {"Ca": 1.33, "Mg": -0.64, "N": -2.02}, "mean_basin_volumes_Å3": {"Ca": 15.5, "Mg": 44.3, "N": 20.5}}, "structure": {"cell": {"a": 3.526, "c": 26.72}, "sites": [["Ca", "6c", 0, 0, 0.2137], ["Mg", "3a", 0, 0, 0], ["N", "3b", 0, 0, 0.5]], "relaxed_in": "r²SCAN", "starting_structure": "a calculated one from the Alexandria database"}, "ground_state": {"method": "r²SCAN", "program": "our DFT code", "energy_above_hull_meV_per_atom": 59, "magnetic_order": "none"}, "run_times": {"this_property": ["Our DFT code, r²SCAN single point with Bader charges (4 atoms, 2,700 k-points): 16 s on 4 vCPUs (AMD EPYC)."]}}